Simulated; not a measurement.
{"what": "The passage of one C atom through monolayer h-BN with a four-atom hole (one B and its three neighbours).", "series": ["Non-metal atoms through monolayer h-BN with a four-atom hole (one B and its three neighbours) (the atom changes)", "C atoms through openings in monolayer h-BN (the opening changes)"], "method": "Plane-wave PAW DFT in VASP 6.6.1, with Gaussian smearing of 0.01 eV, and a correction of the energy for the cell's dipole. Structures, and every value that names no other method, are from r²SCAN+rVV10 on Γ alone, at its own lattice constant. Structures, paths and vibrations are on quicker settings (450 eV, coarser grids and softer datasets), and the values under energies are single points at 500 eV. At each minimum and top the next lower total moment was tried too. So was the next higher, if the free guest and the empty sheet have that much, if moments were opposed, or if the gap for turning a spin was under 1.2 eV. Where a low-lying state had two or more unpaired electrons on separate atoms, one start with those opposed was tried as well. The values of HSE06+D3(BJ), rev-vdW-DF2, RPBE+D3(0) are single points at those structures, from r²SCAN+rVV10's lowest spin state and any of another total within 0.4 eV, and not their own minima or saddles. D3 is added by the library dftd3, with no three-body term. The periodic cell is neutral, with one guest, and the sheet free-standing, with no substrate or field. Spin is collinear, with no spin–orbit coupling. Energies are static, with no zero-point or thermal terms, except where they say so.", "search": "The learned potential PET-MAD-S 1.6 proposed the structures: it dropped the atom on up to ten spots of each face (or of one, where they're alike) and put it at 16 random places in the sheet, all within 3.1 Å of the defect's middle, and relaxed 2 ways through, of which 1 had its minima relaxed in DFT. The minima and tops given here were then relaxed in r²SCAN+rVV10, with every atom free and the cell fixed, by our own optimiser. A hop's images were roughly relaxed across it, each with a spring to its proposed place, and its saddle was then converged with no spring. A saddle's order was tested only in the guest's own vibrations. The atom was also dropped into the widest channel in r²SCAN+rVV10 itself, and straight over the potential's best landing if that lay within the sheet and no other drop had reached it. The potential disfavours an unbonded atom, so DFT also tried it in the widest straight channel, which promised no lower way. The path is the lowest over all those hops, which may be joined through copies by symmetry. Hops that looked far lower than the highest weren't climbed. No path was tried on which the atom stays behind in place of one of the sheet's, or carries one away, so a lower route may exist.", "lab_check": "This kind missed its only measured barrier: r²SCAN+rVV10 gives 4.2 eV for H through flat graphene, four times the 1.0 eV that one lab infers for it (Sun et al., arXiv:1912.09220), perhaps of another process. H's binding to graphene is within 3% of a value inferred from its lifetime on graphite, and Si's bond in graphene's vacancy within 4% of its imaged length. Six of seven observed sites or moments are right. The exception is H on h-BN, which is seen on B in a thin film, and here rests unbonded. Nothing is checked for the chalcogenides, or for a barrier at a defect.", "known_errors": "The search can miss a lower path or minimum. Two random cases that were searched again, harder and from another seed, gave the same within 1 meV, which is too few to say how often. The cell's size is still untested for atoms. The other functionals are at the main one's lattice constant, so part of their spread is strain. In graphene and h-BN, RPBE gains about 0.8 eV for each Å by which the sheet's bonds lengthen in all, which can be most of a low barrier, and rev-vdW-DF2 a third of that. ", "definitions": "A minimum counts if the guest has pulled none of the sheet's atoms from its place and lies within 3.9 Å of the defect's axis, or else only where no other was found. A landing is the lowest such one that an atom dropped from that side relaxed into, which can lie within the sheet, or any lower one on the paths at over 0.5 Å from the middle on that side, if the way from there has the same top. A barrier is the path's top over that landing, so it leaves out the energy to get away again afterwards. The binding energy is the free atom's and the empty sheet's, less that of the deepest minimum that counts, which needn't lie on the path. A height is over the sheet's middle plane, as that lies about the atom. ", "empty_sheet": {"cell": "B35N33", "lattice_constant_A": 2.498, "faces_are_alike": true, "widest_straight_channel_radius_to_the_nuclei_A": 2.34, "buckling_A": 0.0, "cell_moment_muB": 0, "gap_between_the_cells_levels_at_Γ_eV": {"r²SCAN+rVV10": 4.22, "HSE06+D3(BJ)": 4.97}, "about": "It was relaxed from the lowest form that an earlier search, in our DFT code, had found from starts near the plain cut. One whose atoms have hopped to other sites could be lower.", "largest_move_as_the_opening_relaxed_A": 0.27}, "free_atom_moment_muB": {"r²SCAN+rVV10": 2.0, "HSE06+D3(BJ)": 2.0, "rev-vdW-DF2": 2.0, "RPBE+D3(0)": 2.0}, "outcome": "In r²SCAN+rVV10 no hump of the path rises 0.02 eV over its highest minimum, so that minimum is given as its top. In r²SCAN+rVV10 the top lies 6.1 eV under the free atom, so the barrier and any rate are only those of moving between two bound sites, and not of getting free. In r²SCAN+rVV10 the opening holds the atom 5.0 eV more tightly than the perfect sheet's face does, so getting away costs more than passing.", "energies": {"barrier_from_above_eV": {"r²SCAN+rVV10": 0.0, "HSE06+D3(BJ)": 0.0, "rev-vdW-DF2": 0.0, "RPBE+D3(0)": 0.0}, "binding_energy_eV": {"r²SCAN+rVV10": 6.05, "HSE06+D3(BJ)": 6.12, "rev-vdW-DF2": 5.72, "RPBE+D3(0)": 5.38}, "top_over_the_free_atom_eV": {"r²SCAN+rVV10": -6.05, "HSE06+D3(BJ)": -6.12, "rev-vdW-DF2": -5.72, "RPBE+D3(0)": -5.38}, "deepest_minimum_over_an_adatom_on_the_perfect_sheet_eV": {"r²SCAN+rVV10": -4.99, "HSE06+D3(BJ)": -5.12, "rev-vdW-DF2": -4.58, "RPBE+D3(0)": -4.35}, "top_over_an_adatom_on_the_perfect_sheet_eV": {"r²SCAN+rVV10": -4.99, "HSE06+D3(BJ)": -5.12, "rev-vdW-DF2": -4.58, "RPBE+D3(0)": -4.35}}, "agreement": {"barrier_from_above": "The 4 functionals span 0.000 eV, and agree on the sign.", "binding_energy": "The 4 functionals span 0.74 eV (12% of r²SCAN+rVV10's value), and agree on the sign.", "top_over_the_free_atom": "The 4 functionals span 0.74 eV (12% of r²SCAN+rVV10's value), and agree on the sign."}, "with_tighter_settings": {"about": "r²SCAN+rVV10's energies over the free guest and the empty sheet, in eV, repeated at 600 eV with a finer grid and most metals' harder datasets.", "landing_from_above": {"usual": -6.054, "tighter": -6.057}, "landing_from_below": {"usual": -6.054, "tighter": -6.057}, "top_of_the_path": {"usual": -6.054, "tighter": -6.057}}, "landing_from_above": {"height_A": 0.12, "nearest_neighbours_A": {"B": [1.49, 1.49]}, "moment_in_the_guest's_paw_sphere_muB": 0.82, "guest_bader_charge_e": -1.48, "largest_move_of_a_sheet_atom_A": 0.34, "sheet_bonds_opened": ["B–B from 2.00 to 2.64 Å"], "cell_moment_muB": {"r²SCAN+rVV10": 2.0, "HSE06+D3(BJ)": 2.0, "rev-vdW-DF2": 2.0, "RPBE+D3(0)": 2.0}, "gap_between_the_cells_levels_at_Γ_eV": {"r²SCAN+rVV10": 1.97, "HSE06+D3(BJ)": 2.86}}, "top_of_the_path": {"height_A": 0.12, "nearest_neighbours_A": {"B": [1.49, 1.49]}, "moment_in_the_guest's_paw_sphere_muB": 0.82, "guest_bader_charge_e": -1.48, "largest_move_of_a_sheet_atom_A": 0.34, "sheet_bonds_opened": ["B–B from 2.00 to 2.64 Å"], "cell_moment_muB": {"r²SCAN+rVV10": 2.0, "HSE06+D3(BJ)": 2.0, "rev-vdW-DF2": 2.0, "RPBE+D3(0)": 2.0}, "gap_between_the_cells_levels_at_Γ_eV": {"r²SCAN+rVV10": 1.97, "HSE06+D3(BJ)": 2.86}, "energy_of_deforming_the_sheet_alone_eV": 1.42}, "held_in_the_widest_channel": {"about": "In r²SCAN+rVV10 on the quicker settings, with the atom held at the height at which that is narrowest, and all else roughly relaxed on a spring. It needn't be a minimum or a saddle.", "over_the_free_atom_eV": -0.25}, "path": {"about": "From above to below, in r²SCAN+rVV10 on the quicker settings. Energies count from the landing from above, and the images' include the smearing's entropy. Images are only roughly relaxed, on springs, and can lie a few per cent over a saddle. Of two humps in a hop that mirror each other only one was climbed.", "steps": [{"minimum_eV": 0.0, "height_A": 0.12, "nearest_neighbours_A": {"B": [1.49, 1.49]}}, {"hop": "climbed", "top_eV": "at one of its ends", "images_height_A": [0.12, 0.3, 0.37, 0.18, -0.0, -0.18, -0.38, -0.3, -0.12], "images_eV": [0.0, 0.01, 0.01, 0.0, 0.0, 0.0, 0.02, 0.01, 0.0], "images_cell_moment_muB": [2.0, 2.0, 2.0, 2.0, 2.0, 2.0, 2.0, 2.0, 2.0]}, {"minimum_eV": 0.0, "height_A": -0.12, "nearest_neighbours_A": {"B": [1.49, 1.49]}}], "crosses_this_far_from_the_axis_A": 1.4}, "structures": {"about": "Cartesian positions in Å, from r²SCAN+rVV10, of the guest and then of 24 of the sheet's atoms about its way.", "cell": [[14.99, 0.0, 0.0], [-7.495, 12.982, 0.0], [0.0, 0.0, 14.0]], "empty": ["B -1.00 2.12 0.00", "B -2.47 4.29 0.00", "N -1.22 3.57 0.00", "B 1.34 -1.93 0.00", "N 2.48 -2.84 0.00", "B 2.34 -0.20 0.00", "N 3.70 -0.73 0.00", "B 1.00 2.12 0.00", "N 2.26 1.31 0.00", "B 0.00 4.33 0.00", "N 1.22 3.57 0.00", "B 3.75 -2.17 0.00", "B 3.61 2.08 0.00", "B 2.47 4.29 0.00", "N 3.70 3.55 0.00", "N -3.70 -0.73 0.00", "B -3.75 -2.17 0.00", "N -2.48 -2.84 0.00", "B -2.34 -0.20 0.00", "B -3.61 2.08 0.00", "N -2.26 1.30 0.00", "N -3.70 3.55 0.00", "B -1.34 -1.93 0.00", "N 0.00 -2.61 0.00"], "landing_from_above": ["C 0.00 1.39 0.17", "B -1.32 2.09 0.09", "B -2.51 4.30 0.03", "N -1.27 3.55 0.07", "B 1.36 -1.90 0.01", "N 2.50 -2.82 0.00", "B 2.45 -0.18 0.01", "N 3.77 -0.75 -0.03", "B 1.32 2.09 0.09", "N 2.52 1.31 0.03", "B 0.00 4.26 0.06", "N 1.27 3.55 0.07", "B 3.78 -2.18 -0.02", "B 3.76 2.10 -0.01", "B 2.51 4.30 0.03", "N 3.76 3.57 0.01", "N -3.77 -0.75 -0.03", "B -3.78 -2.18 -0.02", "N -2.50 -2.82 0.00", "B -2.45 -0.18 0.01", "B -3.76 2.10 0.00", "N -2.52 1.31 0.02", "N -3.76 3.57 0.01", "B -1.36 -1.90 0.01", "N 0.00 -2.57 0.01"], "top_of_the_path": ["C 0.00 1.39 0.17", "B -1.32 2.09 0.09", "B -2.51 4.30 0.03", "N -1.27 3.55 0.07", "B 1.36 -1.90 0.01", "N 2.50 -2.82 0.00", "B 2.45 -0.18 0.01", "N 3.77 -0.75 -0.03", "B 1.32 2.09 0.09", "N 2.52 1.31 0.03", "B 0.00 4.26 0.06", "N 1.27 3.55 0.07", "B 3.78 -2.18 -0.02", "B 3.76 2.10 -0.01", "B 2.51 4.30 0.03", "N 3.76 3.57 0.01", "N -3.77 -0.75 -0.03", "B -3.78 -2.18 -0.02", "N -2.50 -2.82 0.00", "B -2.45 -0.18 0.01", "B -3.76 2.10 0.00", "N -2.52 1.31 0.02", "N -3.76 3.57 0.01", "B -1.36 -1.90 0.01", "N 0.00 -2.57 0.01"]}, "run_times": ["r²SCAN+rVV10 relaxations of the perfect sheet's unit in VASP, at eight lattice constants (2 atoms): 412 s on 8 vCPUs (AMD EPYC).", "r²SCAN+rVV10 relaxation in VASP, with any trials of other spin states, 5 runs (68 to 69 atoms): 303 to 9,814 s each on 16 vCPUs (AMD EPYC, Intel Xeon).", "a search for resting places and paths, by the learned potential PET-MAD-S 1.6 (69 atoms): 139 s on 8 vCPUs (AMD EPYC).", "r²SCAN+rVV10 relaxation of one image across its path, in VASP, 22 runs (69 atoms): 509 to 2,405 s each on 16 vCPUs (AMD EPYC, Intel Xeon).", "r²SCAN+rVV10 search for a saddle in VASP, which didn't settle, 2 runs (69 atoms): 1,829 to 2,356 s each on 16 vCPUs (Intel Xeon).", "single points in VASP, with any trials of other spin states, by r²SCAN+rVV10, rev-vdW-DF2, RPBE+D3(0), 2 runs (68 to 69 atoms): 422 to 1,936 s each on 16 vCPUs (AMD EPYC).", "single points in VASP, with any trials of other spin states, by r²SCAN+rVV10, HSE06+D3(BJ), 2 runs (68 to 69 atoms): 208 to 2,744 s each on 32 vCPUs (AMD EPYC).", "single points in VASP, with any trials of other spin states, by r²SCAN+rVV10, 3 runs (1 to 69 atoms): 150 to 658 s each on 32 vCPUs (AMD EPYC, Intel Xeon).", "single points in VASP, with any trials of other spin states, by r²SCAN+rVV10 (68 atoms): 188 s on 16 vCPUs (Intel Xeon).", "single points in VASP, with any trials of other spin states, by r²SCAN+rVV10, rev-vdW-DF2, RPBE+D3(0) (1 atoms): 445 s on 8 vCPUs (AMD EPYC).", "single points in VASP, with any trials of other spin states, by r²SCAN+rVV10, HSE06+D3(BJ) (1 atoms): 322 s on 8 vCPUs (AMD EPYC).", "single points in VASP, with any trials of other spin states, by r²SCAN+rVV10 (1 atoms): 150 s on 8 vCPUs (AMD EPYC)."]}